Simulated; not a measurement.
{"formula": "LiCu3TiS4", "space_group": "P-43m", "property": "relaxed structure and ground state", "method": {"name": "PBEsol", "program": "VASP 6.6.1", "in_general": "The crystal is relaxed with density functional theory in VASP, a plane-wave PAW code, using PBEsol, a GGA functional, with spin. DFT starts from a learned potential's guess (PET-MAD or PET-OMat) where that lies near the starting structure, and from the starting structure too where the guess goes far. A few collinear magnetic orders are tried wherever a moment survives, and the relaxation keeps the starting symmetry unless such an order lowers it. All this is at 0 K, for perfectly ordered crystals, without zero-point energy, spin–orbit coupling, a Hubbard U or long-range dispersion forces. VASP gives the energies, forces and stresses, and our own optimiser moves the atoms and the cell, with the stress corrected for the finite cutoff."}, "structure": {"cell": {"a": 5.42}, "sites": [["Li", "1a", 0, 0, 0], ["Cu", "3c", 0, 0.5, 0.5], ["Ti", "1b", 0.5, 0.5, 0.5], ["S", "4e", 0.2589, 0.2589, 0.2589]], "relaxed_in": "PBEsol", "starting_structure": "a calculated one, made by putting other elements into a structure from the Materials Project or the Crystallography Open Database and relaxing it with the learned potential PET-OMat", "before_relaxation": {"space_group": "P-43m", "cell": {"a": 5.496}, "sites": [["Li", "1a", 0, 0, 0], ["Cu", "3c", 0, 0.5, 0.5], ["Ti", "1b", 0.5, 0.5, 0.5], ["S", "4e", 0.2599, 0.2599, 0.2599]]}}, "values": {"volume_Å3_per_atom": 17.69, "density_g_per_cm3": 3.9, "formation_energy_eV_per_atom": -0.861, "band_gap_eV": 1.54, "least_direct_gap_eV": 1.95, "magnetic_order": "none"}, "notes_on_the_results": {"notes": ["Relaxed LiCu₃TiS₄: space group P-43m, 9 atoms in the primitive cell, 17.69 Å³ per atom, 3.90 g/cm³", "Neighbours: Li has 4 S at 2.43 Å [LiS₄ tetrahedron]. Cu has 4 S at 2.32 Å and 2 Ti at 2.71 Å [CuS₄ tetrahedron]. Ti has 4 S at 2.26 Å and 6 Cu at 2.71 Å [TiS₄ tetrahedron]. S has 1 Ti at 2.26 Å, 3 Cu at 2.32 Å and 1 Li at 2.43 Å. The shortest Li–Cu distance is 3.83 Å and Cu–Cu 3.83 Å.", "Formation energy: −0.861 eV per atom, from bcc Li (space group Im-3m), fcc Cu (space group Fm-3m), ω-Ti (space group P6/mmm; PBEsol puts this form 14 meV per atom lower than hcp Ti) and orthorhombic S₈ (space group Fddd).", "Magnetism: no moments survive from a start with parallel spins.", "Band gap (PBEsol): 1.54 eV, indirect, from R to X. The least direct gap is 1.95 eV, at a point near k = (0.17, 0.1, 0). Here k is in the reciprocal axes of the conventional cell."]}, "run_times": {"this_calculation": ["The learned potential PET-MAD, first guess at the structure, which DFT may not use (9 atoms): 12 s on 4 vCPUs (AMD EPYC).", "VASP, PBEsol single point, 2 runs (9 atoms): 19 s (32 k-points, spin-polarised, light settings) and 20 s (128 k-points) on 16 vCPUs (AMD EPYC).", "The learned potential PET-OMat, finite-difference Hessian to precondition DFT's relaxation (9 atoms): 12 s on 4 vCPUs (AMD EPYC).", "VASP, PBEsol relaxation (9 atoms, 32 k-points, 3 steps): 29 s on 16 vCPUs (AMD EPYC).", "VASP, PBEsol single point with band energies (9 atoms, 54 k-points, bands at 101 k-points): 56 s on 16 vCPUs (AMD EPYC).", "Together these used 35 vCPU-minutes."]}}